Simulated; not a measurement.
{"formula": "ZrSe", "space_group": "Pnma", "property": "Bader charges", "method": {"name": "r²SCAN, with Bader's analysis of the density", "program": "our DFT code", "known_error": "In our tests on over 100 crystals, our DFT code's and VASP's mean charges of an element differed by 0.01 e in the median, and by about 0.3 e at most, in perchlorates, where our DFT code's match a calculation with all the electrons."}, "notes": ["A Bader charge is not an oxidation state: in a salt it's usually smaller, and in an alloy it also counts how the atoms share the space.", "Our own script averages the atoms' charges, and gives any maximum of the density on a bond between two like atoms of a non-metal or metalloid to those atoms.", "Electrons between the atoms, as in an electride, count as an atom's unless the density has a maximum there."], "values": {"mean_charges_e": {"Zr": 1.34, "Se": -1.34}, "mean_basin_volumes_Å3": {"Zr": 16.0, "Se": 25.1}}, "structure": {"cell": {"a": 7.129, "b": 3.555, "c": 6.483}, "sites": [["Zr", "4c", 0.0063, 0.25, 0.2005], ["Se", "4c", 0.2187, 0.25, 0.5763]], "relaxed_in": "r²SCAN", "starting_structure": "a guess, made by putting other elements into a known structure and scaling its cell"}, "ground_state": {"method": "r²SCAN", "program": "our DFT code", "energy_above_hull_meV_per_atom": 82, "magnetic_order": "none"}, "notes_on_the_results": {"notes": ["The remaining notes are on the crystal's structure and ground state.", "The crystal lies 82 meV per atom above another structure of this formula, one from the Materials Project in space group P-6m2."]}, "run_times": {"this_property": ["Our DFT code, r²SCAN single point with Bader charges (8 atoms, 500 k-points): 29 s on 4 vCPUs (AMD EPYC)."]}}